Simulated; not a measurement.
{"molecule": "IrH2", "what": "How iridium dihydride ionises, takes up an electron and breaks into ions, in the gas", "formula": "H2Ir", "about": "Each species is calculated as one molecule in vacuum, in its lowest form found. Molecules are chosen to fill series, and some have never been made.", "series": ["The ions of MH2, in the gas", "The ions of IrHX, in the gas", "The ions of IrX2, in the gas", "The ions of IrOₙH2, in the gas", "The ions of IrHₙ, in the gas", "The ions of IrH2Fₙ, in the gas", "The ions of IrH₂₋ₙFₙ, in the gas", "The ions of IrH2Clₙ, in the gas", "The ions of IrH₂₋ₙClₙ, in the gas", "Ions by the loss of H from MH2, in the gas", "Ions by the loss of H from IrHX, in the gas", "Ions by the loss of X from IrHX, in the gas", "Ions by the loss of X from IrX2, in the gas", "Ions by the loss of H from IrOₙH2, in the gas", "Ions by the loss of H from IrHₙ, in the gas", "Ions by the loss of H from IrH2Fₙ, in the gas", "Ions by the loss of H from IrH2Clₙ, in the gas"], "method": {"program": "PySCF 2.15.1, with density fitting. Our own code converges most of its orbitals, by direct minimisation, moves the atoms, and does some of its sums in a faster order.", "structures": "Relaxed in ωB97X-D3(BJ) and def2-TZVP (def2-SVP on C and H past 12 atoms), with core potentials beyond Kr, and with diffuse s and p functions for an anion. Differences of its forces gave the harmonic vibrations. Hirshfeld's charges and spins rest on spherical, spin-restricted Hartree–Fock atoms in their ground configurations, with fractional fillings.", "search": "A neutral's shapes, conformers and spins were searched with the learned potential OrbMol-v2, and then with DFT. Each ion was relaxed in its likely spins, first in def2-SVP, from the neutral's structure, from forms that the potential proposed and, with up to 8 atoms, from stretched and bent ones. It's the lowest form that any start reached, even if its bonds changed. Other isomers weren't searched for, and may lie lower.", "energies": "Differences of single points on those structures, with all electrons and scalar relativity (X2C), in x2c-TZVPPall with diffuse s, p and d functions (on H, x2c-TZVPall with a diffuse s). Each electronic state is the lowest found in ωB97X-D3(BJ), and the other methods start from it. Open shells are unrestricted, and so is a singlet where that was found to lower it. The main method is ωB97M-V, whose VV10 term is added after convergence, and B2GP-PLYP is a double hybrid. Each species has the spin that is lowest in ωB97M-V, unless all three other functionals put another lower. PBE0, and r²SCAN more so, tend to spread a hole or an extra electron too widely, which makes such ions too stable. An anion counts only if it holds its electron, in ωB97M-V and at its own structure, since the energy of one that doesn't depends on the basis.", "CCSD(T)": "On BHandHLYP's determinant of the same state, in x2c-QZVPPall with diffuse s to f functions (on H, x2c-TZVPPall with diffuse s and p). The empty orbitals are cut to the natural ones with fillings over about 10⁻⁴, and MP2 adds the rest. The valence is correlated, with the outer core of groups 1 to 12 and the filled d shell of groups 13 and 14. It isn't extrapolated to a complete basis.", "shared_terms": "Every method's value includes the same spin–orbit shift, from two-component X2C with Boettger's screening, in a split-valence basis, with 30% exact and 70% non-collinear Slater exchange, whose spin part is scaled where a transition metal's spin would otherwise change. In tests that scaling itself lowered a state by up to 0.14 eV (2% of an ionisation energy), and which states had it isn't recorded. The shift can also miss much of a degenerate level's lowering, which matters most in small radicals of heavy metals. Adiabatic values and thresholds are for 0 K, with the same unscaled zero-point energies. Vertical ones have none. An affinity is positive where the anion lies below the neutral."}, "checks_against_measurements": ["On 24 measured vertical ionisation energies of transition metals' compounds (d⁰ and d¹⁰ halides and oxides, metallocenes and two carbonyls), ωB97M-V is off by a mean of 0.22 eV (2.3%), which passes the limit of 5% that was set beforehand, as do its trends. It had no case like this one, so this counts as unchecked.", "On 23 measured adiabatic ionisation energies of transition metals' compounds (small oxides, carbonyls, Cp compounds and three monofluorides), ωB97M-V is off by a mean of 0.22 eV (2.9%), which passes the limit of 5% that was set beforehand, as do its trends. It had no case like this one, so this counts as unchecked.", "On 36 measured adiabatic electron affinities of transition metals' compounds (mostly oxides and carbonyls, with only two halides), ωB97M-V is off by a mean of 0.20 eV (9.8%), which passes the limit of 12% that was set beforehand, as do its trends. It had no case like this one, so this counts as unchecked.", "On 14 measured vertical detachment energies (two thirds of them of metal halides' closed-shell anions), ωB97M-V is off by a mean of 0.13 eV (2.7%), but that is too few to judge. It gave no value for 1 more. Its mean signed error is -2.0%, and its largest is 0.22 eV. Its differences between related molecules are 17% off, and 5 of the 5 that are clearly not zero have the right sign. The other methods' mean errors are PBE0-D3(BJ) 11.1% on 14, r²SCAN-D4 15.0% on 14, B2GP-PLYP-D3(BJ) 5.4% on 14, CCSD(T) 1.2% on 14.", "On 16 measured thresholds of dissociative ionisation (of halomethanes, three hydrides and three carbonyls), ωB97M-V is off by a mean of 0.25 eV (2.1%), which passes the limit of 3% that was set beforehand, as do its trends. It had no case like this one, so this counts as unchecked.", "Vertical affinities and the other thresholds have no check of their own."], "check_of_the_search": "120 of these molecules, of up to 25 atoms, were drawn at random and calculated again from other starts, with twice the search. Of 63 main-group ones, 59 kept their ionisation energies and adiabatic affinity within 0.05 eV (about 0.5% of an ionisation energy), and in 1 a value changed by over 0.2 eV or only one search found the ion. Of 57 with a transition metal, 54 kept their ionisation energies and adiabatic affinity within 0.05 eV (about 0.5% of an ionisation energy), and in none a value changed by over 0.2 eV or only one search found the ion.", "check_in_a_second_code": "Psi4 1.11 repeated ωB97M-V's single points for 56 small molecules drawn at random, from its own first guess and with no search for the electronic state. Of 99 adiabatic ionisation energies and affinities, 88 agree within 0.02 eV (about 0.2% of an ionisation energy, or 1% of an affinity), and 9 differ by over 0.1 eV. In 8 of those Psi4's total energies are the higher, as they would be if it stopped in a higher state. The median difference is 0.3 meV. ", "doubts": ["Some of these results are doubtful; see the notes after them."], "ionisation": {"vertical_ionisation_energy": {"eV": {"ωB97M-V": 8.82, "PBE0-D3(BJ)": 8.82, "r²SCAN-D4": 8.84, "B2GP-PLYP-D3(BJ)": 8.87, "CCSD(T)": 8.83}, "agreement": "They agree on its sign, and span 0.05 eV (1% of ωB97M-V's).", "of_which_eV": {"spin–orbit": -0.18}}, "adiabatic_ionisation_energy": {"eV": {"ωB97M-V": 8.74, "PBE0-D3(BJ)": 8.77, "r²SCAN-D4": 8.8, "B2GP-PLYP-D3(BJ)": 8.8, "CCSD(T)": 8.78}, "agreement": "They agree on its sign, and span 0.06 eV (1% of ωB97M-V's).", "of_which_eV": {"zero-point": 0.0, "spin–orbit": -0.08}}, "the_ion's_relaxation_from_the_neutral's_structure_in_ωB97M-V_eV": -0.18, "the_orbital_that_is_emptied_in_ωB97M-V": {"percent_on": {"Ir 5d": 100}, "rms_radius_Å": 1.1, "without_that_electron_it_is_a": "triplet"}}, "attachment": {"vertical_electron_affinity": {"eV": {"ωB97M-V": 0.72, "PBE0-D3(BJ)": 0.8, "r²SCAN-D4": 0.9, "B2GP-PLYP-D3(BJ)": 1.01, "CCSD(T)": 1.06}, "agreement": "They agree on its sign, and span 0.34 eV (47% of ωB97M-V's).", "of_which_eV": {"spin–orbit": -0.13}}, "adiabatic_electron_affinity": {"eV": {"ωB97M-V": 0.74, "PBE0-D3(BJ)": 0.82, "r²SCAN-D4": 0.91, "B2GP-PLYP-D3(BJ)": 1.02, "CCSD(T)": 1.07}, "agreement": "They agree on its sign, and span 0.33 eV (45% of ωB97M-V's).", "of_which_eV": {"zero-point": 0.02, "spin–orbit": -0.13}}, "anion's_vertical_detachment_energy": {"eV": {"ωB97M-V": 0.72, "PBE0-D3(BJ)": 0.81, "r²SCAN-D4": 0.9, "B2GP-PLYP-D3(BJ)": 1.01, "CCSD(T)": 1.06}, "agreement": "They agree on its sign, and span 0.34 eV (47% of ωB97M-V's).", "of_which_eV": {"spin–orbit": -0.13}}, "the_ion's_relaxation_from_the_neutral's_structure_in_ωB97M-V_eV": 0.0, "the_extra_electron's_orbital_in_the_relaxed_anion_in_ωB97M-V": {"percent_on": {"Ir 5d": 61, "Ir 6s": 34, "beyond the free atoms' filled and partly filled shells": 5}, "rms_radius_Å": 1.7, "without_that_electron_it_is_a": "doublet"}}, "breaking": {"a_threshold_is": "The least energy that an electron has to bring, for two parts at rest in their lowest forms. An ion can appear later than that, since no barrier or rate of breaking is calculated, and attachment happens only at the molecule's resonances, which aren't calculated either. A negative threshold means that the step gives out energy. To break a bond into neutrals or an ion pair, an electron usually has to excite the molecule first, which can take several eV more than the energy given. Only the breaks that are listed were calculated, and another, such as one within a ligand or the loss of H2 or HX, may need less.", "breaks": [{"parts": [{"species": "IrH", "name": "iridium monohydride", "spins": {"IrH": "triplet", "IrH⁺": "quartet", "IrH⁻": "doublet"}, "in_ωB97M-V_eV": {"adiabatic ionisation energy": 8.81, "adiabatic electron affinity": 1.14}}, {"species": "H", "name": "hydrogen atom", "spins": {"H": "doublet", "H⁺": "singlet", "H⁻": "singlet"}, "in_ωB97M-V_eV": {"adiabatic ionisation energy": 13.45, "adiabatic electron affinity": 0.76}}], "thresholds": [{"bond dissociation energy at 0 K": "IrH2 → IrH + H", "eV": {"ωB97M-V": 3.02, "PBE0-D3(BJ)": 2.98, "r²SCAN-D4": 3.12, "B2GP-PLYP-D3(BJ)": 3.0, "CCSD(T)": 3.1}, "agreement": "They agree on its sign, and span 0.14 eV (5% of ωB97M-V's).", "of_which_eV": {"zero-point": -0.2, "spin–orbit": -0.22}}, {"dissociative ionisation": "e⁻ + IrH2 → IrH⁺ + H + 2 e⁻", "eV": {"ωB97M-V": 11.83, "PBE0-D3(BJ)": 11.8, "r²SCAN-D4": 11.95, "B2GP-PLYP-D3(BJ)": 11.82, "CCSD(T)": 11.84}, "agreement": "They agree on its sign, and span 0.15 eV (1% of ωB97M-V's).", "of_which_eV": {"zero-point": -0.2, "spin–orbit": -0.19}, "dissociation_energy_of_IrH2⁺_into_these_in_ωB97M-V_eV": 3.09}, {"dissociative ionisation": "e⁻ + IrH2 → IrH + H⁺ + 2 e⁻", "eV": {"ωB97M-V": 16.47, "PBE0-D3(BJ)": 16.62, "r²SCAN-D4": 16.73, "B2GP-PLYP-D3(BJ)": 16.58, "CCSD(T)": 16.7}, "agreement": "They agree on its sign, and span 0.26 eV (2% of ωB97M-V's).", "of_which_eV": {"zero-point": -0.2, "spin–orbit": -0.22}, "dissociation_energy_of_IrH2⁺_into_these_in_ωB97M-V_eV": 7.73}, {"dissociative attachment": "e⁻ + IrH2 → IrH⁻ + H", "eV": {"ωB97M-V": 1.89, "PBE0-D3(BJ)": 1.8, "r²SCAN-D4": 1.82, "B2GP-PLYP-D3(BJ)": 1.82, "CCSD(T)": 1.68}, "agreement": "They agree on its sign, and span 0.21 eV (11% of ωB97M-V's).", "of_which_eV": {"zero-point": -0.2, "spin–orbit": -0.11}, "dissociation_energy_of_IrH2⁻_into_these_in_ωB97M-V_eV": 2.62}, {"dissociative attachment": "e⁻ + IrH2 → IrH + H⁻", "eV": {"ωB97M-V": 2.26, "PBE0-D3(BJ)": 2.4, "r²SCAN-D4": 2.44, "B2GP-PLYP-D3(BJ)": 2.49, "CCSD(T)": 2.38}, "agreement": "They agree on its sign, and span 0.23 eV (10% of ωB97M-V's).", "of_which_eV": {"zero-point": -0.2, "spin–orbit": -0.22}, "dissociation_energy_of_IrH2⁻_into_these_in_ωB97M-V_eV": 3.0}, {"ion pair": "e⁻ + IrH2 → IrH⁺ + H⁻ + e⁻", "eV": {"ωB97M-V": 11.07, "PBE0-D3(BJ)": 11.21, "r²SCAN-D4": 11.27, "B2GP-PLYP-D3(BJ)": 11.31, "CCSD(T)": 11.12}, "agreement": "They agree on its sign, and span 0.24 eV (2% of ωB97M-V's).", "of_which_eV": {"zero-point": -0.2, "spin–orbit": -0.19}}]}], "notes": ["In ωB97M-V the lowest dissociative ionisation here is e⁻ + IrH2 → IrH⁺ + H + 2 e⁻, at 11.83 eV. It's the lowest in the other methods too.", "In ωB97M-V the lowest dissociative attachment here is e⁻ + IrH2 → IrH⁻ + H, at 1.89 eV. It's the lowest in the other methods too."]}, "structures": [{"species": "IrH2", "spin": "doublet", "⟨S²⟩_in_ωB97M-V": 0.75, "spins_relaxed": ["doublet", "quartet"], "starts_relaxed": {"by the learned potential": 14, "by DFT": 10}, "in_ωB97X-D3(BJ)": {"parts": [{"part": "Ir", "count": 1, "Hirshfeld_charge_e": 0.09, "Hirshfeld_spin": 1.01}, {"part": "H", "count": 2, "distances_Å": {"Ir–H": 1.543}, "Hirshfeld_charge_e": -0.04, "Hirshfeld_spin": 0.0}], "angles_degrees": {"H–Ir–H": [90]}, "zero_point_energy_eV": 0.34, "harmonic_wavenumbers_cm⁻¹": "705 2372 2416", "atoms_Å": "Ir 0.000 0.000 0.000; H 0.066 -1.502 0.348; H 1.285 0.257 0.814"}}, {"species": "IrH2⁺", "spin": "triplet", "⟨S²⟩_in_ωB97M-V": 2.0, "spins_relaxed": ["singlet", "triplet"], "electronic_energies_of_other_low_spins_over_this_one_eV": {"singlet": {"ωB97M-V": 0.26, "PBE0-D3(BJ)": 0.3, "r²SCAN-D4": 0.29, "B2GP-PLYP-D3(BJ)": 0.3, "note": "This is a mixture of spins (⟨S²⟩ is 0.94 in ωB97M-V), so the pure singlet's gap may differ much. It's probably about twice as large."}}, "starts_relaxed": {"by the learned potential": 44, "by DFT": 14}, "in_ωB97X-D3(BJ)": {"parts": [{"part": "Ir", "count": 1, "Hirshfeld_charge_e": 0.82, "Hirshfeld_spin": 1.97}, {"part": "H", "count": 2, "distances_Å": {"Ir–H": 1.542}, "Hirshfeld_charge_e": 0.09, "Hirshfeld_spin": 0.01}], "angles_degrees": {"H–Ir–H": [66]}, "zero_point_energy_eV": 0.338, "harmonic_wavenumbers_cm⁻¹": "645 2395 2415", "atoms_Å": "Ir 0.000 0.000 0.000; H -1.088 -0.132 -1.084; H 0.061 1.102 -1.077"}}, {"species": "IrH2⁻", "spin": "singlet", "spins_relaxed": ["singlet", "triplet", "quintet"], "electronic_energies_of_other_low_spins_over_this_one_eV": {"triplet": {"ωB97M-V": -0.03, "PBE0-D3(BJ)": 0.16, "r²SCAN-D4": 0.21, "B2GP-PLYP-D3(BJ)": 0.38}}, "starts_relaxed": {"by the learned potential": 40, "by DFT": 16}, "in_ωB97X-D3(BJ)": {"parts": [{"part": "Ir", "count": 1, "Hirshfeld_charge_e": -0.74}, {"part": "H", "count": 2, "distances_Å": {"Ir–H": 1.553}, "Hirshfeld_charge_e": -0.13}], "angles_degrees": {"H–Ir–H": [92]}, "zero_point_energy_eV": 0.323, "harmonic_wavenumbers_cm⁻¹": "648 2261 2298", "atoms_Å": "Ir 0.000 0.000 0.000; H 0.019 -1.508 0.372; H 1.292 0.278 0.817"}}], "notes_on_the_results": {"doubts": ["The methods disagree on the spin of IrH2⁻: the triplet is lower in ωB97M-V, by up to 0.03 eV. The relaxed IrH2⁻ is taken as the singlet in every method.", "In the reference determinant of B2GP-PLYP-D3(BJ), IrH⁻ is a mixture of spins (⟨S²⟩ is 1.06, against 0.75 for a pure doublet), which makes B2GP-PLYP-D3(BJ) less sure."]}, "run_times": ["search over shapes, conformers and spins, with the learned potential OrbMol-v2, 2 runs (2 to 3 atoms): 12 s each on 4 vCPUs (AMD EPYC).", "ωB97X-D3(BJ) relaxations of a neutral species, with its vibrations, and its single points in four functionals and with spin–orbit coupling, and its ions at that structure, its Hartree–Fock orbitals and its dipole in small fields, in PySCF, 3 runs (1 to 3 atoms): 6 to 305 s each on 4 vCPUs (AMD EPYC).", "CCSD(T) in a quadruple-zeta basis, in PySCF, 9 runs (1 to 3 atoms): 4 to 152 s each on 4 vCPUs (AMD EPYC, Intel Xeon).", "search over the ions' shapes, conformers and spins, with the learned potential OrbMol-v2 (3 atoms): 25 s on 4 vCPUs (AMD EPYC).", "ωB97X-D3(BJ) relaxations of a cation, with its vibrations, and its single points in four functionals and with spin–orbit coupling, in PySCF, 3 runs (1 to 3 atoms): 4 to 216 s each on 4 vCPUs (AMD EPYC).", "ωB97X-D3(BJ) relaxations of an anion, with its vibrations, and its single points in four functionals and with spin–orbit coupling, in PySCF, 3 runs (1 to 3 atoms): 4 to 268 s each on 4 vCPUs (AMD EPYC)."]}